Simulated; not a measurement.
{"formula": "La2Ag2O2TeS", "space_group": "P4mm", "property": "large polarons", "method": {"name": "r²SCAN, by Fröhlich's model and Feynman's solution of it, from the band masses, the Born charges and the vibrations at Γ", "program": "dft", "known_error": "In our tests on six simple semiconductors and halides, the electrons' coupling lay within 20% of the value that follows from measurements in five (listed by Devreese, arXiv:cond-mat/0004497) and was half of it in CuCl (whose measured phonon we took from memory), and holes, edges of d or f bands and compounds of Pb, Bi or Po weren't tested."}, "notes": ["Spin–orbit coupling is left out. Where an edge is made of the levels of Te, other than s levels, it can change that carrier's mass severalfold, and the other values change with the mass.", "Masses are in electron masses, at the polar phonons' energy from each band edge, and α is the Fröhlich coupling. The model leaves out short-range forces, which can trap a carrier whatever its α.", "The remaining notes are on the crystal's structure and ground state.", "r²SCAN puts Cu's and Ag's filled d levels too high, so such a compound's gap is typically 0.6 to 1.1 eV too narrow, and can close.", "With spin–orbit coupling a gap in r²SCAN is usually too narrow, so it needn't be nearer the real one than the gap without."], "values": {"electron_frohlich_coupling": 1.21, "electron_polaron_binding_meV": 44, "electron_polaron_mass_m_e": 0.44, "hole_frohlich_coupling": 1.8, "hole_polaron_binding_meV": 66, "hole_polaron_mass_m_e": 0.88, "mean_longitudinal_polar_phonon_meV": 35}, "structure": {"cell": {"a": 4.154, "c": 9.546}, "sites": [["Ag", "2c", 0.5, 0, 0], ["La", "1a", 0, 0, 0.3389], ["La", "1b", 0.5, 0.5, 0.589], ["O", "2c", 0.5, 0, 0.4658], ["Te", "1a", 0, 0, 0.7891], ["S", "1b", 0.5, 0.5, 0.1791]], "relaxed_in": "r²SCAN", "starting_structure": "a calculated one from the Open Quantum Materials Database"}, "ground_state": {"method": "r²SCAN", "program": "dft", "energy_above_hull_meV_per_atom": 39, "magnetic_order": "none"}, "notes_on_the_results": {"notes": ["ε∞ is 6.87 and ε₀ is 22.6, and 1/ε∞ − 1/ε₀, as a mean over directions, is 0.101. The longitudinal polar modes that screen most lie between 14 and 61 meV. One mean stands for them only roughly.", "Electrons, at Γ: the conductivity mass is 0.35, and α uses ⟨√m⟩² = 0.35. Summed over the polar modes, α is 1.21, and with a mean phonon of 35 meV the length √(ħ/2mω) is 17.5 Å. The polaron is bound by 43.7 meV, and its mass is 0.44.", "Holes, at Γ: the conductivity mass is 0.58, and α uses ⟨√m⟩² = 0.78, over 2 bands. Summed over the polar modes, α is 1.80, and with a mean phonon of 36 meV the length √(ħ/2mω) is 11.7 Å. The polaron is bound by 65.7 meV, and its mass is 0.88. With the band's anisotropy, the coupling is taken to add to the polaron's mass as α = 2.14 would in a round band. The bands' mixing, which is left out, would make the polaron heavier. By direction and band, the masses run from about 0.20 to 4.2 or more, so one mass stands for them only roughly."]}, "run_times": {"this_property": ["r²SCAN DFPT Γ-point phonons, permittivity and Born charges with their ground state (8 atoms, 100 k-points, further k-points of its own for the field's response): 62 s on 16 vCPUs (Intel Xeon).", "r²SCAN single point with band energies, 2 runs (8 atoms, 64 k-points): 13 s (bands at 4 k-points) and 26 s (bands at 49 k-points) on 4 vCPUs (Intel Xeon).", "Together these used 19 vCPU-minutes."]}}